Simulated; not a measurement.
{"formula": "Sc4Ir7Si6", "space_group": "Im-3m", "property": "surface energy and work function", "of": {"face": "(2 1 1)", "termination": "half a plane of Sc, with Si at 0.45 Å beneath it as cut"}, "method": {"name": "r²SCAN on a slab", "program": "dft", "known_error": "In our r²SCAN tests, work functions were 0.2 eV too low on average and up to 0.7 (37 faces of 16 crystals), and five elements' mean surface energies within 21% of measurement; compounds' are untested."}, "notes": ["The surface stress is rough: in our test on one face of a metal, it went from 0.8 to 1.9 N/m with the mesh and the thickness.", "The cut leaves half of one plane on each side, and a face that ends in a whole plane can have very different values.", "The slab is bare and stoichiometric. A learned potential (PET-OMat) chose its cut and starting positions, from which r²SCAN relaxed it. A reconstruction may have been missed, and no other thickness was tried.", "The values leave out spin–orbit coupling."], "structure": {"cell": {"a": 8.023}, "sites": [["Sc", "8c", 0.25, 0.25, 0.25], ["Ir", "2a", 0, 0, 0], ["Ir", "12d", 0.25, 0, 0.5], ["Si", "12e", 0.3181, 0, 0]], "relaxed_in": "r²SCAN", "starting_structure": "a calculated one from the Materials Project", "slab": {"atoms": 68, "thickness_A": 13.1, "surface_cell": {"a": 6.95, "b": 11.35, "gamma": 90.0}}}, "values": {"surface_energy_J_per_m2": 2.14, "work_function_eV": 4.19, "tensile_surface_stress_averaged_over_directions_N_per_m": 1.5, "outer_atoms_move_out_from_slab_middle_A": {"Sc": -0.25}}, "ground_state": {"method": "r²SCAN", "program": "dft", "energy_above_hull_meV_per_atom": 0, "magnetic_order": "none"}, "notes_on_the_results": {"notes": ["The cut breaks 15.2 Sc–Si (2.89 Å), 12.7 Ir–Si (2.48 to 2.55 Å), 12.7 Sc–Ir (2.84 Å) and 5.1 Ir–Ir (2.84 Å) bonds per nm², for the two new faces together.", "Another cut of this face gives 2.14 J/m², as the mean of its two sides."]}, "run_times": {"this_property": ["The learned potential PET-OMat, first guess at the structure, which DFT may not use (17 atoms): 9 s on 4 vCPUs (Intel Xeon).", "The learned potential PET-OMat, screening and relaxations of candidate slabs, 4 runs (at most 112 atoms): from 68 s (1 face) to 7.9 min (8 faces) on 16 vCPUs, summing to 13 min.", "r²SCAN relaxation in a fixed cell, 4 runs (cell with vacuum): from 40 s (51 atoms, 25 k-points, 5 steps) to 3.6 min (68 atoms, 24 k-points, 7 steps) on 16 vCPUs (AMD EPYC), summing to 8.0 min.", "r²SCAN single point, 7 runs: from 31 s (17 atoms, 800 k-points) to 2.1 min (68 atoms, 40 k-points, cell with vacuum) on 16 vCPUs (AMD EPYC), summing to 7.2 min.", "Together these used 7.5 vCPU-hours.", "These runs were for 4 cuts of its faces together."]}}